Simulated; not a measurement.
{"formula": "CH5NTeZn", "space_group": "Pbca", "property": "relaxed structure and formation energy", "method": {"name": "r²SCAN+rVV10", "program": "dft", "known_error": "On molecular and organic crystals with hydrogen in our tests, none with a Hubbard U, it put 14 formation energies 0.1 eV per atom below their measured enthalpies, and made volumes 5% too small, on average. Its competing phases and elements may have used any of our builds. Put on one zero, their energies agreed within 0.13 meV per atom in nine of ten, but about one magnetic run in fifty ended in another state."}, "notes": ["The values with spin–orbit coupling rest on a further run, with no atom moved. All the others leave it out.", "The hull is built from a list of measured and predicted phases of these elements, in the same method. Most of those were relaxed by a learned potential and then loosely by DFT, which in a few left the potential's cell as it was.", "The formation energy leaves out zero-point energy, which matters with so much hydrogen, and in our tests those of compounds rich in N–H bonds lay 0.06 to 0.19 eV per atom below their measured enthalpies.", "The groups are judged by their atoms' distances, and leave out bonds to metals.", "A label such as H1 counts that element's sites, in the structure's order.", "Our list of phases has no other structure of this formula, so none was compared.", "The gap in r²SCAN+rVV10 is typically 20 to 30% too narrow, by our tests.", "With spin–orbit coupling a gap in r²SCAN+rVV10 is usually too narrow, so it needn't be nearer the real one than the gap without."], "caution": "Some of these results are doubtful; see the notes after them.", "values": {"formation_energy_eV_per_atom": -0.317, "energy_above_hull_meV_per_atom": 36, "cohesive_energy_eV_per_atom": 3.47, "band_gap_eV": 3.32, "gap_is_direct": true, "least_direct_gap_eV": 3.32, "density_g_per_cm3": 3.4, "volume_Å3_per_atom": 12.15, "magnetic_order": "none", "formation_energy_with_spin_orbit_eV_per_atom": -0.315, "band_gap_with_spin_orbit_eV": 3.12, "least_direct_gap_with_spin_orbit_eV": 3.13, "covalent_groups_of_non_metals_per_formula_unit": {"CH5N": 1}, "dimensions_of_bonding": 2, "is_polar": false, "nearest_neighbours_Å": {"N–H": 1.02, "H–C": 1.09, "N–Zn": 2.09, "Zn–Te": 2.63}, "neighbours": {"N": "2 H at 1.02 Å (106° apart), 1 C at 1.47 Å and 1 Zn at 2.09 Å (C–N–Zn 118°)", "H1 and H4": "1 N at 1.02 Å", "H2, H3 and H5": "1 C at 1.09 Å", "Zn": "1 N at 2.09 Å and 3 Te (2 at 2.63 and 1 at 2.64 Å) [ZnNTe₃ tetrahedron, angles 102 to 117°]", "C": "3 H at 1.09 Å and 1 N at 1.47 Å", "Te": "3 Zn (2 at 2.63 and 1 at 2.64 Å)"}, "shortest_distances_of_other_pairs_Å": {"Zn–Zn": 3.99}, "lowest_mixture_of_other_formulas": [{"formula": "NH3", "space_group": "P2_13", "share_of_atoms": 0.444, "formation_energy_eV_per_atom": -0.365, "structure_is_from": "the Materials Project"}, {"formula": "CH4", "space_group": "I-43m", "share_of_atoms": 0.278, "formation_energy_eV_per_atom": -0.258, "structure_is_from": "the Materials Project"}, {"formula": "ZnTe", "space_group": "F-43m", "share_of_atoms": 0.222, "formation_energy_eV_per_atom": -0.534, "structure_is_from": "the Materials Project"}, {"formula": "C", "share_of_atoms": 0.056}], "energy_above_that_mixture_meV_per_atom": 36}, "measured": ["Measured at an unlisted temperature: a = 6.946 Å, b = 18.913 Å and c = 7.179 Å (Huang et al., Journal of the American Chemical Society, 2003; COD 4113795). The relaxed volume is 7.3% smaller. In the measured cell, the relaxed fractional coordinates put the farthest atom 0.65 Å from its measured place.", "Measured: volume 13.10 Å³/atom (293 K, diffraction)."], "structure": {"cell": {"a": 6.923, "b": 17.571, "c": 7.19}, "sites": [["N", "8c", 0.1223, 0.1164, 0.0742], ["H", "8c", -0.0188, 0.1148, 0.0323], ["H", "8c", 0.1433, 0.5428, 0.1186], ["H", "8c", 0.1284, -0.0005, 0.1594], ["H", "8c", 0.1199, 0.1365, 0.2079], ["H", "8c", 0.2084, 0.0184, 0.9294], ["Zn", "8c", 0.2478, 0.7006, 0.9123], ["C", "8c", 0.2071, 0.0398, 0.0715], ["Te", "8c", 0.1257, 0.174, 0.5717]], "relaxed_in": "r²SCAN+rVV10", "before_relaxation": {"source": "a measured one from the Crystallography Open Database", "space_group": "Pbca", "cell": {"a": 6.946, "b": 18.913, "c": 7.179}, "sites": [["N", "8c", 0.188, 0.1234, 0.0618], ["H", "8c", 0.0601, 0.1262, 0.0432], ["H", "8c", 0.1197, 0.5466, 0.0525], ["H", "8c", 0.1742, 0.0207, 0.1098], ["H", "8c", 0.2091, 0.1328, 0.183], ["H", "8c", 0.2186, 0.0393, 0.9014], ["Zn", "8c", 0.183, 0.7035, 0.9066], ["C", "8c", 0.245, 0.0516, 0.029], ["Te", "8c", 0.1909, 0.1795, 0.5646]]}}, "notes_on_the_results": {"notes": ["DFT reaches this structure both by itself and after a learned potential has taken the relaxation's first steps. No distortion of lower symmetry was looked for, except any that an order of spins or orbitals brings, so the crystal may be unstable against one.", "The crystal's relaxation moved far from the starting structure.", "Its volume ends 7% smaller and its cell's b ends 7% shorter than in the measured structure from which it began. The calculation leaves out thermal and zero-point expansion.", "Through its 1 N and 3 Te, Zn shares corners with 6 Zn (Zn–Te–Zn 98 to 105°). That count leaves out C.", "The strongest bonds, judged by their lengths, form layers, and the shortest contact between those is H–H at 2.27 Å. Between atoms other than H it is C–C at 3.35 Å.", "The formation energy is relative to N₂ molecules, H₂ molecules, hcp Zn, graphite and trigonal Te.", "No moments survive from a start with parallel spins.", "The band gap is direct, at a point near k = (0, 0.39, 0). The valence bands are as high at Γ, to within 0.01 eV. Here k is in the reciprocal axes of the conventional cell.", "Its band edges weren't searched for again with spin–orbit coupling, so its gap with that may be too wide."]}, "run_times": {"relaxation_and_ground_state": ["The learned potential PET-MAD, first guess at the structure, which DFT may not use (72 atoms): 26 s on 4 vCPUs (AMD EPYC).", "r²SCAN+rVV10 single point, 3 runs (72 atoms): from 10 s (8 k-points) to 19 s (12 k-points, spin-polarised) on 16 vCPUs (AMD EPYC), summing to 48 s.", "r²SCAN+rVV10 relaxation, 4 runs (72 atoms): from 13 s (8 k-points, 3 steps) to 37 s (12 k-points, 11 steps) on 16 vCPUs (AMD EPYC), summing to 1.8 min.", "r²SCAN+rVV10 single point with band energies, 5 runs (72 atoms, 12 k-points): from 8 s (bands at 2 k-points) to 23 s (bands at 33 k-points) on 16 vCPUs (AMD EPYC), summing to 73 s.", "r²SCAN+rVV10+SOC single point with band energies (72 atoms, 8 k-points, bands at 15 k-points): 44 s on 16 vCPUs (AMD EPYC).", "Together these used 75 vCPU-minutes."]}}